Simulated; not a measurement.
{"formula": "Co4InS8", "space_group": "F-43m", "property": "optical response and colour of a metal", "method": {"name": "r²SCAN", "program": "dft", "known_error": "In our tests on 21 metals, its reflectance near 633 nm missed the measured one by 4 percentage points in the median, but by 19 to 28 in copper, TiN and AuAl₂, and in an earlier test by 38 in VN."}, "notes": ["The spectrum is that of independent particles, without local fields or spin–orbit coupling. The free electrons' damping isn't calculated, but taken as 0.1 eV. The transitions between bands are smeared by 0.1 eV, and their lifetimes, which would smooth peaks and dips, are left out.", "A reflectance is a flat surface's at normal incidence, and the colour is that of its mirror reflection in daylight. They and ε are means over polarisations. The film is free-standing and has that mean ε, and the sunlight is AM1.5G. The sphere is far smaller than the wavelength, and a value for a range is a mean over photon energy.", "These are the figures of the magnetic order that is given, and can change much with that order. The plasma energy and colour can be far off if the moments are false.", "The lowest plasmon is taken as the first energy at which ε₁ rises through zero with an ε₂ under 2, or under 5 if that zero is sharp. The strongest peak of energy loss can lie far higher. Over 8 eV ε₁ often grazes zero, so the plasmon can be many eV wide, and another zero could have counted. Its energy hasn't been tested against measurement."], "caution": "The crystal's structure or ground state is in some doubt; see the notes after the results.", "values": {"unscreened_plasma_energy_of_free_electrons_eV": 1.07, "lowest_plasmon_eV": 20.29, "interband_onset_eV": null, "reflectance_percent": {"450 nm": 36, "550 nm": 39, "633 nm": 39, "650 nm": 41}, "permittivity_at_633_nm": {"ε1": 7.3, "ε2": 12}, "interband_ε2": {"0.5 eV": 16, "0.75 eV": 6.6, "1 eV": 4.9, "1.25 eV": 6.2, "1.5 eV": 11, "2 eV": 11, "3 eV": 9.5, "5 eV": 4.9}, "colour_CIELAB": {"L*": 68, "a*": -2, "b*": 2, "C*": 3}, "sunlight_absorbed_by_an_opaque_piece_percent": 63, "daylight_through_a_10_nm_film_percent": 36, "absorption_of_a_small_sphere_in_water_um2_per_um3": {"400 to 700 nm": 14, "700 to 1350 nm": 3.5}, "mean_interband_ε2_from_800_to_2500_nm": 7.5}, "structure": {"cell": {"a": 9.714}, "sites": [["Co", "16e", 0.3791, 0.3791, 0.3791], ["In", "4a", 0, 0, 0], ["S", "16e", 0.1437, 0.1437, 0.1437], ["S", "16e", 0.6083, 0.6083, 0.6083]], "relaxed_in": "r²SCAN", "starting_structure": "a calculated one from the Alexandria database"}, "ground_state": {"method": "r²SCAN", "program": "dft", "energy_above_hull_meV_per_atom": 78, "magnetic_order": "ferromagnetic", "kind_of_order_is_decided_in_this_method": false}, "notes_on_the_results": {"notes": ["The mean ε₁ first rises through zero at 0.21 eV, but with an ε₂ of 36 that is too damped to count as a plasmon. The lowest zero that is sharp, or has little loss, is the plasmon at 20.29 eV.", "Up to 8 eV, the mean ε₂ of the transitions between bands has local peaks of 14 at 1.8 eV and 7.3 at 5.9 eV. It is already over 1 at 0.3 eV, the lowest energy that is looked at, so no onset is given. A clear window, in which it stays under 1 just above the plasmon, is looked for only where the plasmon lies under 5 eV.", "Between 0.5 and 5 eV, a small sphere of it in water absorbs with its most prominent peak at 4.96 eV, where its cross-section for each volume is 56 μm² per μm³ and ε is 1.2 + 5.2i. The sphere's plasmon needs ε₁ near −3.5 and a small ε₂.", "The remaining notes are on the crystal's structure and ground state.", "The magnetic order is undecided, since the lowest states are too close to rank with confidence. DFT often gives a metal weak moments that the real one lacks, so this one's may not be real.", "The ground state's Fermi level lies less than 0.1 eV below a gap of about 0.8 eV, with 1 hole between them for every 13 atoms."]}, "run_times": {"this_property": ["r²SCAN single point with independent-particle optics (13 atoms, 7×7×7 k-mesh, 153 bands, k·p interpolation between the k-points, spin-polarised): 4.6 min on 4 vCPUs (Intel Xeon)."]}}